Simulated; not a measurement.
{"formula": "Sr2AuN", "space_group": "Cmcm", "property": "pair of antisites", "of": {"defect": "Au and Sr on each other's sites", "charge": 0}, "method": {"name": "r²SCAN supercell, relaxed in a fixed cell", "program": "dft", "known_error": "It wasn't checked against measurement; in our tests larger cells changed it by up to 0.52 eV, and may change it by more where the two atoms aren't neighbours or leave their sites."}, "notes": ["Two nearby atoms of unlike elements, from among Au and Sr, were exchanged in a supercell of 72 atoms that repeats every 11.1 Å, and all atoms were relaxed in the fixed cell.", "An element's sites are numbered in the order in which the structure lists them.", "The values leave out spin–orbit coupling."], "caution": "The crystal's structure or ground state is in some doubt; see the notes after the results.", "structure": {"cell": {"a": 3.751, "b": 19.083, "c": 5.252}, "sites": [["Sr", "4c", 0, 0.1003, 0.25], ["Sr", "4c", 0, 0.2854, 0.25], ["Au", "4c", 0, 0.4602, 0.25], ["N", "4c", 0, 0.6921, 0.25]], "relaxed_in": "r²SCAN", "starting_structure": "a measured one from the Crystallography Open Database"}, "values": {"energy_to_exchange_two_nearby_atoms_eV": 2.5}, "ground_state": {"method": "r²SCAN", "program": "dft", "energy_above_hull_meV_per_atom": 3, "magnetic_order": "none"}, "notes_on_the_results": {"notes": ["The cheapest pair that stays exchanged is Au–Sr2 (5.69 Å), whose exchange takes 2.50 eV.", "The mean distance to the atoms that were nearest to each site goes from 3.19 to 3.42 Å with Sr on Au's site (3 Sr and 2 Au, which end at 3.17 to 3.74 Å) and from 2.62 to 2.85 Å with Au on Sr2's site (4 N, which end at 2.17 to 3.80 Å). Those atoms are each site's nearest before the swap, and needn't be so afterwards. The distances that shorten by 0.4 Å or more, to under 3.6 Å, are 1 N–Sr from 3.92 to 2.35 Å, 1 Au–Sr from 3.89 to 3.39 Å, 2 Au–N from 2.66 to 2.18 Å, 1 Au–Au from 3.33 to 2.90 Å, 1 Au–Au from 3.75 to 3.28 Å and 1 Au–N from 3.92 to 3.39 Å. In all, 2 N move by 0.6 to 1.2 Å.", "It has a moment of 0.31 μB.", "The final run's finer k-points lowered the swap's energy by 0.08 eV, which is included. A learned potential (PET-OMat) gave DFT its first guesses, and found no other low minimum by pushing the atoms around this pair, leaving aside any in which it goes back. Also relaxed: Au–Sr2 (5.52 Å) from its first guess, 0.61 eV higher; Au–Sr2 (5.52 Å) from a pushed guess, 0.68 eV higher; Au–Sr1 (6.31 Å), 0.86 eV higher; Au–Sr2 (5.02 Å), 0.88 eV higher; Au–Sr1 (6.18 Å), 1.11 eV higher. That comparison is only on the relaxation's coarser k-points. Au–Sr2 (3.33 Å), Au–Sr1 (3.27 Å) and Au–Sr1 (3.43 Å) don't count, since on relaxing one of the two atoms goes back to its own site. But the exchange of Au–Sr2 (3.33 Å) then leaves another defect, with an atom of Au 4.5 Å from the nearest Au site. That takes only about 1.7 eV, on the relaxation's k-points and with no further check, so the crystal may disorder more easily than its swap suggests. Further pairs were relaxed only with that potential, which puts Au–Sr1 (6.23 Å) and another Au–Sr1 (6.23 Å) higher, though it can misrank them.", "The remaining notes are on the crystal's structure and ground state.", "The ground state's bands, in r²SCAN, touch or overlap only slightly, and that functional can close a real gap."]}, "run_times": {"this_property": ["The learned potential PET-OMat, relaxations of a supercell with an antisite pair, 2 runs (72 atoms): 41 s (3 defect positions) and 45 s (7 defect positions) on 16 vCPUs (AMD EPYC).", "r²SCAN relaxation in a fixed cell, 15 runs (72 atoms, 8 k-points): from 39 s (6 steps) to 3.1 min (18 steps) on 16 vCPUs (AMD EPYC), summing to 22 min.", "r²SCAN single point, 19 runs (72 atoms, spin-polarised): from 49 s (8 k-points) to 4.0 min (24 k-points) on 16 vCPUs (AMD EPYC), summing to 30 min.", "r²SCAN single point, 2 runs (8 atoms): 14 s (72 k-points) and 33 s (216 k-points) on 4 vCPUs (AMD EPYC).", "Together these used 14 vCPU-hours.", "Its runs, timed or not, include those on the perfect crystal."]}}